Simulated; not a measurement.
{"formula": "Sr4Fe3MoO12", "space_group": "Im-3m", "property": "magnetic ground state among collinear orders", "method": {"name": "r²SCAN+U (U = 2.5 eV on Fe and 2.7 eV on Mo)", "program": "dft", "known_error": "On oxides and halides with a U in our tests, it told rightly whether a magnet has a net moment or is an antiferromagnet in 158 of 184, missed measured ordered moments by 0.3 μB on average, and gave an order to 10 of 11 that really have none. Its competing phases and elements may have used any of our builds. Put on one zero, their energies agreed within 0.13 meV per atom in nine of ten, but about one magnetic run in fifty ended in another state."}, "notes": ["The moments are spins alone, and a site's is that within a sphere whose radius is about 0.4 of its atom's shortest bond.", "A label such as O1 counts that element's sites, in the structure's order.", "In our tests on oxides, the gap in r²SCAN with a U missed measured ones by 0.5 eV on average, and was about as often too wide as too narrow."], "caution": "Some of these results are doubtful; see the notes after them.", "values": {"magnetic_order": "antiferromagnetic", "kind_of_order_is_decided_in_this_method": true, "net_moment_μB_per_formula_unit": 0.0, "site_moments_μB": {"Fe": [3.89, -3.89, 3.56, -3.56], "O1": [0.12, -0.12, 0.0], "O2": [0.07, -0.07]}, "list_of_orders": [{"order": "the ground state's order (spins opposed in 1/3 of the Fe–Fe pairs at 3.92 Å)", "energy_meV_per_magnetic_atom": -19.8}, {"order": "spins opposed in 2/3 of the Fe–Fe pairs at 3.92 Å", "energy_meV_per_magnetic_atom": -3.4}, {"order": "parallel spins", "energy_meV_per_magnetic_atom": 0}, {"order": "spins opposed in all of the Fe–Fe pairs at 3.92 Å", "energy_meV_per_magnetic_atom": 60}]}, "structure": {"cell": {"a": 7.845}, "sites": [["Sr", "8c", 0.25, 0.25, 0.25], ["Fe", "6b", 0, 0.5, 0.5], ["Mo", "2a", 0, 0, 0], ["O", "12d", 0.25, 0, 0.5], ["O", "12e", 0.2415, 0, 0]], "relaxed_in": "r²SCAN+U (U = 2.5 eV on Fe and 2.7 eV on Mo)", "starting_structure": "a calculated one from the Alexandria database"}, "ground_state": {"method": "r²SCAN+U", "program": "dft", "energy_above_hull_meV_per_atom": 14}, "notes_on_the_results": {"notes": ["By their coarse meshes of k-points, the list's energies can be several meV off.", "Another structure of this formula, one from the Materials Project in space group P4/mmm, lies 6 meV per atom below the crystal.", "Spins are opposed in 1/3 of the Fe–Fe pairs at 3.92 Å and in 2/3 at 5.55 Å. The spins form alternating (100) layers, 3.9 Å apart. The pairs that O bridges at over 140° are Fe–O–Fe at 3.92 Å (180°), 1/3 opposed.", "This is the lowest state found from five collinear starts. The list's distances and energies, per Fe, are from rougher runs with fewer k-points, on the structure relaxed from parallel spins. With the two compared states relaxed and with the full k-points, this state lies 45 meV per Fe below parallel spins. The list leaves out the state without moments, which lies at +2499.", "In its magnetic order, a distortion strains the crystal by up to 1.0% and shifts atoms by up to 0.05 Å, which is averaged out in the structure that is given. Before that averaging, 2/3 of Fe has 6 O (2 at 1.98 and 4 at 2.01 Å) and 1/3 has 6 O (4 at 1.90 and 2 at 2.07 Å)."]}}